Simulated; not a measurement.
{"formula": "La5Si2Sb2", "space_group": "Cmce", "property": "Bader charges", "method": {"name": "r²SCAN+rVV10, with Bader's analysis of the density", "program": "our DFT code", "known_error": "In our tests on over 100 crystals, our DFT code's and VASP's mean charges of an element differed by 0.01 e in the median, and by about 0.3 e at most, in perchlorates, where our DFT code's match a calculation with all the electrons."}, "notes": ["Sites are numbered by element in the order of the structure's list, and are given only where an element's atoms differ by 0.05 e or more.", "A Bader charge is not an oxidation state: in a salt it's usually smaller, and in an alloy it also counts how the atoms share the space.", "Our own script averages the atoms' charges, and gives any maximum of the density on a bond between two like atoms of a non-metal or metalloid to those atoms.", "Electrons between the atoms, as in an electride, count as an atom's unless the density has a maximum there.", "The values leave out spin–orbit coupling.", "The remaining notes are on the crystal's structure and ground state.", "r²SCAN+rVV10 can give a metal moments that are too large, or that the real one lacks, and can choose the wrong order."], "structure": {"cell": {"a": 15.954, "b": 8.245, "c": 8.272}, "sites": [["La", "4a", 0, 0, 0], ["La", "16g", 0.1311, 0.1769, 0.3247], ["Si", "8f", 0, 0.1086, 0.6081], ["Sb", "8d", 0.2078, 0, 0]], "relaxed_in": "r²SCAN+rVV10", "starting_structure": "a calculated one from the Alexandria database"}, "values": {"mean_charges_e": {"La": 1.31, "Si": -1.63, "Sb": -1.66}, "charges_of_unlike_sites_e": {"La1": 1.1, "La2": 1.37}, "mean_basin_volumes_Å3": {"La": 25.2, "Si": 31.2, "Sb": 41.8}}, "ground_state": {"method": "r²SCAN+rVV10", "program": "our DFT code", "energy_above_hull_meV_per_atom": 7, "magnetic_order": "ferromagnetic"}, "run_times": {"this_property": ["Our DFT code, r²SCAN+rVV10 single point with Bader charges (18 atoms, 240 k-points, spin-polarised): 2.5 min on 16 vCPUs (AMD EPYC)."]}}